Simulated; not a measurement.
{"formula": "LaRh3Ge2", "space_group": "P6/mmm", "property": "electric field gradients and quadrupole couplings", "method": {"name": "r²SCAN", "program": "dft", "known_error": "In our tests on 74 crystals, 83 quadrupole couplings of various elements lay typically 10% from the measured ones, and within 25% four times in five, though small ones can be far off."}, "notes": ["The gradients are for atoms at rest. Vzz is the tensor's principal value of largest size. A coupling is the size of eQVzz/h, for the isotope's tabulated quadrupole moment Q (Stone, IAEA, INDC(NDS)-0833, 2021)."], "caution": "Some of these results are doubtful; see the notes after them.", "values": {"sites": {"La": {"Vzz_1e21_V_per_m2": 12.0, "asymmetry": 0.0, "Vzz_axis": "along c", "isotope": "139La", "quadrupole_coupling_size_MHz": 59.9, "highest_NQR_line_MHz": 12.8}, "Rh": {"Vzz_1e21_V_per_m2": 2.35, "asymmetry": 0.79}, "Ge": {"Vzz_1e21_V_per_m2": -8.56, "asymmetry": 0.0, "isotope": "73Ge", "quadrupole_coupling_size_MHz": 40.6, "highest_NQR_line_MHz": 6.76}}}, "structure": {"cell": {"a": 5.678, "c": 3.76}, "sites": [["La", "1a", 0, 0, 0], ["Rh", "3g", 0.5, 0, 0.5], ["Ge", "2c", "1/3", "2/3", 0]], "relaxed_in": "r²SCAN", "starting_structure": "a calculated one from the Open Quantum Materials Database"}, "ground_state": {"method": "r²SCAN", "program": "dft", "energy_above_hull_meV_per_atom": 21, "magnetic_order": "none"}, "notes_on_the_results": {"notes": ["At Rh and Ge, a coarser mesh of k-points may change the gradient by up to a quarter, or by 0.04 × 10²¹ V/m² where it is small.", "The remaining notes are on the crystal's structure and ground state.", "The crystal lies 21 meV per atom above another structure of this formula, one built by analogy with a form of LaRh₃Si₂, in space group Imma."]}, "run_times": {"this_property": ["r²SCAN single point with electric field gradients (6 atoms, 4,950 k-points): 11 s on 16 vCPUs (AMD EPYC).", "r²SCAN single point with electric field gradients (6 atoms, 2,057 k-points): 21 s on 4 vCPUs (AMD EPYC).", "Together these used 4.3 vCPU-minutes."]}}